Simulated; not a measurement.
{"material": "amorphous SiO₂/largely crystalline HfO₂ with an oxide layer of 75% P and 25% Nd", "family": "dipole layers between amorphous silica and largely crystalline hafnia", "design": {"dopant": "P", "codopant": "Nd", "share": 25}, "added_cations_1e14_per_cm2": {"Nd": 1.81, "P": 5.44}, "method": "Learned potentials made this structure. NEP89 quenched the two films, and PET-MAD relaxed them, and then, with every mass set to 25 u, melted the middle of the stack at 5000 K, held it at 3200 K for 4.5 ps, cooled it to 1400 K in 9 ps and then to 100 K, and relaxed it. r²SCAN in our DFT code at 500 eV (PAW, Γ point, dipole correction) then relaxed it for up to 12 steps, towards 0.12 eV/Å. Atoms tagged 0 stayed where the potentials put them, and those tagged 2 moved as one body. The undoped stacks' and crystalline oxides' values were calculated beforehand in our DFT code, with the same PAW files. A threshold shift is the vacuum step of a blank, which is the same stack with a layer of HfO₂, less this stack's. The learned potential is poor for open 4f shells, so it melted La in place of Nd, and only the DFT relaxation tells the two apart. There Nd is trivalent, with its 4f electrons held in the core, so their levels are left out of the gap. In trials with P alone, no chain of bonds joined the silica to the hafnia in 3 of 16 cells. The shift of such a cell is that of two separate faces with the oxide between them, and not of a bonded gate stack.", "check_against_measurements": "This method missed its check: for six elements, differences between mean shifts were 0.32 V off, where 0.25 was allowed and predicting no change gives 0.44. That supports a large change's direction, and not its size. The other quantities are unchecked. No measured shift was compared for Nd. No measured shift was compared for P.", "limits": "There is no silicon channel, gate metal or fixed charge, and the layer was put at the interface by hand. The potentials have no explicit long-range electrostatics. PET-MAD's energies favour large dipoles more than r²SCAN's do, so it probably exaggerates differences between layers. The slab's free faces can set its gap. The melt's height is fixed by an assumed volume for each oxide, which the added thickness mostly repeats.", "note": "This is one small glass. Its step scatters from glass to glass by 0.6 to 1.2 V, depending on the layer, so only the mean of many is a prediction. A state's shares are as our DFT code divides it among the atoms, and another division would give other shares.", "caution": "Some of these results are doubtful; see the notes after them.", "zero_of_the_shifts": "The blank only adds HfO₂ to HfO₂, which should shift nothing, yet its vacuum step lies 0.26 ± 0.05 V from that of the stack with no layer, for an unknown cause. So the zero of these shifts is unsure by about that much, and those from the blank were mostly more negative than the measured ones.", "threshold_shift_of_all_cells_V": {"mean": -0.706, "standard_error": 0.099, "cells": 126, "mean_from_the_stack_with_no_layer": -0.432}, "r2SCAN": {"vacuum_step_hafnia_less_silica_eV": -1.837, "slab_gap_eV": 3.831, "highest_filled_state_shares": {"O": 0.94, "Si": 0.0, "Hf": 0.02, "P": 0.02, "Nd": 0.01}, "lowest_empty_state_shares": {"O": 0.39, "Si": 0.0, "Hf": 0.6, "P": 0.0, "Nd": 0.0}, "threshold_shift_V": -0.166, "largest_force_left_eV_per_angstrom": 0.118, "dopants": {"Nd": {"effective_coordination_number": 6.37, "oxygen_bond_angstrom": 2.437, "share_of_its_oxygens_on_Si": 0.25, "share_of_its_oxygens_on_Hf": 0.33}, "P": {"effective_coordination_number": 3.85, "oxygen_bond_angstrom": 1.538, "share_of_its_oxygens_on_Si": 0.19, "share_of_its_oxygens_on_Hf": 0.38}}, "Si_O_Si_bridges": 45, "oxygens_on_one_Si": 6, "O_O_bonds": 0}, "structure_from_the_learned_potentials": {"cell_angstrom": [10.5, 10.5, 31.0], "elements": "O O Si O Si Si Si O O O O Si O O O O O O O Si O Si O Si O Si Si O O Si O Si O O O O O Si O O Si O Si Si O O Si O O O O Si Si O O O Si O Si O O O O O O O O Si O Si Si O Hf O O Hf O Hf O O Hf O Hf O O O O O Hf Hf O O Hf O O O O Hf O O Hf O O O O O O O Hf Hf O O O O Hf O Hf O Hf Hf O O Hf Hf Hf O O Hf O O Hf O Hf O O O O Hf O Hf O O O O P O P O O O O O O P Nd P Nd O P O P O O O O O O O O O", "tags": "01110001101101101001010101101101101111000100010111111011000110001001110122111111122221211221121121211211112212212122222112221121222221112211212111111111111111111111111111", "positions_angstrom": [[1.367, 3.552, 9.32], [1.093, 5.326, 11.066], [6.8, 4.993, 9.859], [4.482, 3.827, 13.609], [2.68, 0.043, 7.525], [1.785, 3.06, 7.824], [7.221, 2.867, 6.209], [4.624, 10.116, 12.86], [7.348, 8.091, 11.389], [1.906, 1.447, 7.757], [6.851, 0.204, 11.616], [4.104, 8.632, 12.559], [5.672, 4.278, 8.912], [3.453, 6.434, 15.422], [5.247, 7.54, 12.874], [3.459, 10.0, 8.871], [2.843, 1.783, 13.036], [0.466, 3.497, 6.899], [2.461, 7.602, 8.851], [1.341, 1.356, 12.677], [6.526, 1.433, 5.808], [2.382, 7.036, 14.426], [8.234, 2.994, 7.561], [7.683, 9.584, 10.847], [9.153, 5.465, 6.831], [6.415, 6.898, 11.988], [7.607, 2.099, 14.335], [6.089, 9.77, 7.042], [9.201, 9.87, 11.283], [5.653, 0.791, 12.474], [8.081, 5.749, 9.15], [0.201, 9.286, 11.203], [0.773, 2.613, 11.767], [5.876, 3.805, 6.422], [10.207, 0.277, 16.592], [0.266, 7.768, 11.83], [5.908, 6.074, 10.691], [1.561, 3.79, 10.887], [10.291, 7.312, 8.145], [7.688, 7.738, 7.62], [4.943, 3.433, 7.733], [10.024, 9.21, 14.562], [8.811, 6.591, 7.952], [9.366, 3.856, 6.679], [3.839, 0.305, 6.378], [3.711, 8.466, 11.002], [5.399, 0.698, 6.774], [3.12, 3.738, 11.285], [9.559, 5.351, 12.477], [7.127, 5.833, 12.977], [2.859, 8.273, 13.498], [0.421, 6.187, 12.248], [8.117, 4.642, 12.48], [5.242, 8.067, 8.832], [7.569, 4.114, 11.026], [0.677, 1.133, 14.164], [3.756, 8.474, 9.403], [8.5, 3.417, 5.29], [6.584, 8.789, 8.209], [4.988, 2.01, 11.674], [1.434, 6.089, 13.524], [1.533, 9.385, 7.229], [3.312, 3.668, 7.522], [7.314, 9.8, 9.258], [6.243, 1.431, 13.843], [0.505, 9.265, 9.622], [5.182, 1.82, 7.964], [10.057, 0.307, 14.93], [8.099, 3.374, 13.501], [3.88, 2.923, 12.456], [1.046, 8.33, 8.408], [1.145, 10.409, 11.931], [8.359, 9.694, 24.176], [4.861, 0.629, 25.703], [5.309, 7.028, 18.703], [1.511, 0.252, 20.306], [1.399, 1.609, 21.85], [4.707, 5.385, 20.094], [8.536, 9.402, 21.9], [4.947, 4.222, 22.048], [10.1, 2.682, 21.572], [10.107, 5.561, 23.894], [1.355, 4.442, 24.18], [3.109, 0.306, 23.891], [3.108, 5.553, 23.885], [1.556, 5.879, 17.68], [10.109, 0.311, 23.883], [2.526, 3.844, 16.299], [1.272, 5.262, 20.282], [6.609, 7.029, 25.276], [1.357, 0.628, 25.704], [1.143, 9.379, 21.801], [4.846, 0.212, 20.394], [1.355, 3.07, 25.654], [10.185, 6.644, 20.052], [7.896, 1.49, 18.083], [4.854, 3.071, 25.658], [8.45, 5.396, 20.268], [3.107, 3.027, 23.698], [4.859, 9.414, 22.057], [6.543, 2.942, 21.573], [8.356, 5.881, 25.71], [6.58, 4.477, 20.031], [1.207, 4.138, 22.016], [1.382, 6.832, 21.914], [3.155, 1.381, 20.018], [10.108, 8.284, 23.697], [6.608, 8.282, 23.693], [6.651, 8.214, 21.631], [10.109, 7.031, 25.282], [4.858, 5.88, 25.699], [3.129, 9.333, 20.12], [10.109, 3.035, 23.696], [8.314, 4.207, 22.034], [3.109, 7.026, 25.273], [3.108, 8.279, 23.689], [10.11, 1.778, 25.278], [6.61, 0.31, 23.886], [6.609, 1.776, 25.281], [3.141, 2.724, 21.658], [8.286, 1.707, 21.685], [8.36, 0.628, 25.704], [1.358, 9.693, 24.175], [3.109, 1.776, 25.282], [10.121, 7.893, 21.657], [2.899, 6.675, 19.911], [8.358, 8.323, 25.65], [3.108, 7.926, 21.539], [4.858, 8.321, 25.647], [8.36, 3.07, 25.652], [4.858, 4.438, 24.179], [6.609, 5.557, 23.888], [8.359, 4.445, 24.182], [6.381, 6.144, 16.601], [6.644, 9.52, 20.157], [5.01, 6.933, 21.418], [1.361, 8.321, 25.648], [4.86, 9.692, 24.175], [3.139, 4.262, 20.446], [8.132, 0.486, 20.046], [1.36, 5.88, 25.705], [7.765, 6.64, 18.684], [6.603, 3.031, 23.701], [9.958, 4.073, 20.083], [5.593, 9.628, 17.076], [6.763, 8.563, 17.383], [6.771, 1.79, 17.126], [8.19, 6.874, 21.622], [6.405, 0.331, 16.446], [1.335, 7.82, 15.505], [9.953, 8.312, 16.915], [1.584, 3.708, 18.691], [9.1, 9.666, 18.695], [6.577, 6.999, 17.807], [3.05, 7.646, 17.706], [10.274, 7.906, 15.406], [4.804, 4.438, 15.741], [8.667, 0.906, 14.464], [2.321, 4.509, 17.635], [4.6, 8.984, 16.172], [10.209, 9.66, 17.699], [7.351, 2.594, 15.881], [1.081, 9.648, 18.367], [6.384, 1.557, 20.061], [4.839, 1.642, 21.938], [4.924, 10.141, 18.325], [9.513, 6.76, 14.959], [5.538, 2.533, 17.485], [10.164, 1.109, 20.088], [3.821, 4.97, 18.052]]}, "structure_after_r2SCAN": {"cell_angstrom": [10.5, 10.5, 31.0], "elements": "O O Si O Si Si Si O O O O Si O O O O O O O Si O Si O Si O Si Si O O Si O Si O O O O O Si O O Si O Si Si O O Si O O O O Si Si O O O Si O Si O O O O O O O O Si O Si Si O Hf O O Hf O Hf O O Hf O Hf O O O O O Hf Hf O O Hf O O O O Hf O O Hf O O O O O O O Hf Hf O O O O Hf O Hf O Hf Hf O O Hf Hf Hf O O Hf O O Hf O Hf O O O O Hf O Hf O O O O P O P O O O O O O P Nd P Nd O P O P O O O O O O O O O", "tags": "01110001101101101001010101101101101111000100010111111011000110001001110122111111122221211221121121211211112212212122222112221121222221112211212111111111111111111111111111", "positions_angstrom": [[1.367, 3.552, 9.32], [0.907, 5.421, 11.008], [6.758, 5.057, 9.86], [4.298, 3.885, 13.751], [2.68, 0.043, 7.525], [1.785, 3.06, 7.824], [7.221, 2.867, 6.209], [4.583, 10.177, 12.772], [7.111, 8.299, 11.488], [1.906, 1.447, 7.757], [6.743, 0.441, 11.487], [3.977, 8.715, 12.547], [5.672, 4.278, 8.912], [3.082, 6.782, 15.499], [5.027, 7.54, 12.898], [3.459, 10.0, 8.871], [2.63, 1.876, 13.102], [0.466, 3.497, 6.899], [2.461, 7.602, 8.851], [1.145, 1.463, 12.658], [6.526, 1.433, 5.808], [2.081, 7.337, 14.408], [8.234, 2.994, 7.561], [7.569, 9.723, 10.864], [9.153, 5.465, 6.831], [6.251, 7.015, 11.992], [7.286, 2.371, 14.349], [6.089, 9.77, 7.042], [9.104, 9.956, 11.259], [5.513, 0.931, 12.375], [8.081, 5.749, 9.15], [0.105, 9.379, 11.173], [0.606, 2.714, 11.731], [5.876, 3.805, 6.422], [9.94, 0.514, 16.584], [0.127, 7.876, 11.819], [5.872, 6.181, 10.649], [1.425, 3.889, 10.886], [10.291, 7.312, 8.145], [7.688, 7.738, 7.62], [4.943, 3.433, 7.733], [9.554, 9.454, 14.556], [8.811, 6.591, 7.952], [9.366, 3.856, 6.679], [3.839, 0.305, 6.378], [3.649, 8.495, 10.987], [5.399, 0.698, 6.774], [2.927, 3.923, 11.452], [9.431, 5.484, 12.495], [7.008, 5.987, 12.97], [2.666, 8.494, 13.443], [0.283, 6.3, 12.213], [7.989, 4.792, 12.496], [5.242, 8.067, 8.832], [7.472, 4.2, 11.061], [0.356, 1.261, 14.085], [3.756, 8.474, 9.403], [8.5, 3.417, 5.29], [6.584, 8.789, 8.209], [4.73, 2.136, 11.665], [1.266, 6.269, 13.514], [1.533, 9.385, 7.229], [3.312, 3.668, 7.522], [7.314, 9.8, 9.258], [6.052, 1.585, 13.741], [0.505, 9.265, 9.622], [5.182, 1.82, 7.964], [9.732, 0.541, 14.937], [7.943, 3.567, 13.54], [3.684, 3.027, 12.568], [1.046, 8.33, 8.408], [1.026, 10.516, 11.901], [7.758, 10.163, 24.111], [4.26, 1.098, 25.638], [4.703, 7.502, 18.611], [0.946, 0.724, 20.261], [0.811, 2.077, 21.797], [4.114, 5.862, 20.036], [7.942, 9.866, 21.842], [4.36, 4.692, 21.984], [9.504, 3.141, 21.499], [9.505, 6.031, 23.83], [0.753, 4.912, 24.115], [2.508, 0.775, 23.827], [2.506, 6.022, 23.82], [1.01, 6.283, 17.527], [9.508, 0.78, 23.819], [2.058, 4.203, 16.29], [0.665, 5.725, 20.207], [6.008, 7.498, 25.212], [0.756, 1.097, 25.64], [0.556, 9.84, 21.742], [4.272, 0.693, 20.34], [0.753, 3.539, 25.589], [9.586, 7.106, 19.992], [7.315, 1.834, 17.985], [4.253, 3.54, 25.593], [7.849, 5.868, 20.2], [2.505, 3.496, 23.633], [4.297, 9.896, 22.009], [5.962, 3.406, 21.501], [7.755, 6.35, 25.646], [5.983, 4.951, 19.969], [0.584, 4.607, 21.947], [0.782, 7.296, 21.851], [2.571, 1.872, 19.962], [9.506, 8.753, 23.632], [6.007, 8.752, 23.628], [6.058, 8.684, 21.572], [9.507, 7.501, 25.217], [4.257, 6.349, 25.634], [2.583, 9.839, 20.11], [9.508, 3.504, 23.632], [7.725, 4.669, 21.966], [2.508, 7.495, 25.208], [2.507, 8.748, 23.624], [9.508, 2.247, 25.213], [6.009, 0.779, 23.821], [6.008, 2.245, 25.217], [2.551, 3.199, 21.593], [7.703, 2.162, 21.6], [7.758, 1.097, 25.639], [0.757, 10.162, 24.11], [2.507, 2.245, 25.217], [9.526, 8.354, 21.599], [2.288, 7.173, 19.83], [7.756, 8.792, 25.585], [2.507, 8.403, 21.472], [4.256, 8.79, 25.582], [7.759, 3.539, 25.587], [4.256, 4.907, 24.114], [6.008, 6.026, 23.823], [7.757, 4.914, 24.117], [5.847, 6.533, 16.573], [6.069, 9.977, 20.09], [4.413, 7.421, 21.34], [0.759, 8.791, 25.583], [4.258, 10.161, 24.111], [2.535, 4.783, 20.441], [7.565, 0.921, 19.961], [0.759, 6.35, 25.641], [7.164, 7.147, 18.65], [6.002, 3.5, 23.636], [9.351, 4.532, 20.003], [4.968, 10.078, 17.021], [6.15, 9.008, 17.268], [6.202, 2.186, 17.034], [7.592, 7.336, 21.565], [5.758, 0.769, 16.344], [0.98, 8.188, 15.39], [9.586, 8.564, 16.901], [1.025, 4.169, 18.655], [8.581, 10.033, 18.606], [5.988, 7.458, 17.737], [2.513, 8.011, 17.624], [9.904, 8.164, 15.377], [4.322, 4.775, 15.814], [8.346, 1.227, 14.675], [1.783, 4.928, 17.582], [3.932, 9.433, 16.168], [9.758, 9.922, 17.697], [6.8, 2.974, 15.801], [0.581, 9.877, 18.46], [5.826, 2.025, 19.992], [4.256, 2.124, 21.872], [4.368, 10.625, 18.284], [9.226, 6.963, 14.957], [5.013, 2.991, 17.422], [9.593, 1.558, 20.012], [3.266, 5.407, 18.042]]}, "notes_on_the_results": {"known_limit": "Where our DFT code holds a lanthanide's 4f shell in the core, it uses pslibrary's PAW files with an added f projector. That projector was set by agreement with VASP, so a repeat in VASP isn't wholly independent. "}, "run_times": ["melt and quench of 2 cells with the learned potential PET-MAD, 64 runs (170 atoms): 2,519 to 5,143 s each on 4 vCPUs (AMD EPYC, Intel Xeon).", "r²SCAN relaxation in our DFT code, 127 runs (170 atoms): 147 to 1,183 s each on 16 vCPUs (AMD EPYC, Intel Xeon).", "HSE06 single point in our DFT code, 4 runs (170 atoms): 701 to 963 s each on 16 vCPUs (Intel Xeon).", "r²SCAN relaxation in our DFT code (170 atoms): 905 s on 16 vCPUs (Intel Xeon)."]}